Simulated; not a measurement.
{"reaction": "B(SMe)3 → B(SMe)2 + SMe", "what": "Loss of SMe from tris(methanethiolato)borane as a radical, in the gas", "ligands": {"SMe": "methanethiolato"}, "about": "Each species is calculated as one uncharged molecule in vacuum, in its lowest form found, whatever its form in a real solid, liquid or vapour. Molecules are chosen to fill series, and some have never been made.", "series": ["Loss of SMe from M(SMe)3 as a radical, in the gas", "Loss of X from BX3 as a radical, in the gas", "Loss of SMe from B(SMe)Z2 as a radical, in the gas"], "method": {"program": "The DFT code, in Gaussian basis sets, with all electrons and scalar relativity (X2C).", "structures": "Shapes, conformers and spins were searched with the learned potential OrbMol-v2. The lowest few of each spin were then relaxed in PBE0-D3(BJ), which also gave the harmonic vibrations. That used x2c-TZVPPall on C and H, and the energies' basis on other atoms.", "energies": "Single points on those structures, each with a search for lower electronic states, in x2c-TZVPPall (quadruple zeta from K on) with added diffuse functions, and with no counterpoise correction. Open shells are unrestricted, and so is a singlet where that lowers it. Each species has the spin that is lowest in ωB97M-V, which is the main method. ωB97M(2) is a double hybrid.", "CCSD(T)": "On restricted Hartree–Fock orbitals, in x2c-TZVPPall, plus MP2's change on going to x2c-QZVPPall with added diffuse functions. Hf to Hg instead have cc-pwCVTZ-PP and cc-pwCVQZ-PP, with core potentials. The valence is correlated, with any shells just under it, and the rest is frozen. It isn't extrapolated to a complete basis.", "thermal_terms": "An ideal gas at 1 bar, of rigid rotors with PBE0-D3(BJ)'s unscaled harmonic vibrations. The entropy of modes under about 100 cm⁻¹ is damped by Grimme's formula. Only one conformer counts, so entropies and free energies of floppy molecules are rough. All the methods share these terms, and the spin–orbit shift.", "charges_and_bond_orders": "Intrinsic charges and spin populations come from the DFT code's own form of intrinsic atomic orbitals, and bond orders are Wiberg–Mayer indices in similar orbitals.", "spin_orbit_coupling": "Only degenerate radicals' first-order lowering is counted, from their PBE0 orbitals, or for a free atom from the DFT code's built-in PBE atom."}, "check_against_measurements": "This reaction counts as unchecked, as the check had too few cases like it. On 36 measured main-group bond enthalpies (nearly all to H, halogens or alkyls, and none of them to Ga or In), ωB97M-V is off by a mean of 10 kJ/mol (3.1%), and passes the marks that were set beforehand.", "check_of_the_search": "Of 139 random reactions that were searched again, with 2.5 times the effort and other random starts, 0 of 263 species and 2 of 32 saddles came out over 4 kJ/mol lower. The largest fall in a barrier was 41 kJ/mol (13%). The reaction enthalpies moved by a mean of 0.1 kJ/mol (0.04%). That leaves out 1 whose repeat hadn't ended.", "products_less_reactants": {"enthalpy_at_298_K_kJ_per_mol": {"ωB97M-V": 416.6, "PBE0-D3(BJ)": 401.6, "r²SCAN-D4": 387.3, "ωB97M(2)": 417.7, "CCSD(T)": 410.3}, "agreement": "The 5 values agree on its sign. They span 30 kJ/mol, or 7% of ωB97M-V's.", "its_parts_kJ_per_mol": {"ωB97M-V electronic energy": 431.2, "spin–orbit shift": -2.2, "PBE0-D3(BJ) zero-point energy": -15.7, "heating to 298 K": 3.4}, "PBE0-D3(BJ)_entropy_at_298_K_J_per_mol_K": 196, "ωB97M-V_Gibbs_energy_at_1_bar_kJ_per_mol": {"298 K": 358, "500 K": 319, "700 K": 280}, "D3(BJ)_dispersion's_part_of_PBE0's_value_kJ_per_mol": 14.3}, "the_broken_bond_in_PBE0-D3(BJ)": {"ligand": "SMe", "distances_Å": {"B–S": 1.798}, "bond_order": 1.25, "relaxed_force_constant_N_per_m": 318, "ligand's_intrinsic_charge_e": 0.07, "ligand's_Bader_charge_e": -0.57, "electronic_energy_to_part_the_unrelaxed_fragments_kJ_per_mol": 426, "their_relaxation_afterwards_kJ_per_mol": {"the rest": -10, "the ligand": -1}}, "ceilings_on_the_rate": {"method": "A rough ceiling, as no path was searched: the equilibrium constant, times the rate at which the two products would rejoin if every collision of hard spheres 5 Å across did so, and at most kT/h. A barrier to rejoining, a change of spin or the need to line up makes the real rate lower, perhaps by powers of ten. It's the forward rate alone, in the high-pressure limit, so a small molecule at a reactor's pressure can be far slower, and a surface far faster. The rates aren't checked against measurements, and an error of 10 kJ/mol changes one 8-fold at 300 °C. The methods share their entropies, whose error can be tenfold too, and isn't in the spread.", "200 °C": {"log10_of_the_rate_per_s": {"ωB97M-V": -25.9, "PBE0-D3(BJ)": -24.3, "r²SCAN-D4": -22.7, "ωB97M(2)": -26.1, "CCSD(T)": -25.3}, "spread_across_methods_in_powers_of_ten": 3.4, "in_ωB97M-V": {"set_by": "the products' parting", "ΔH_kJ_per_mol": 416, "log10_of_the_prefactor_of_exp(−ΔH/RT)_per_s": 20.0}}, "300 °C": {"log10_of_the_rate_per_s": {"ωB97M-V": -18.0, "PBE0-D3(BJ)": -16.6, "r²SCAN-D4": -15.3, "ωB97M(2)": -18.1, "CCSD(T)": -17.4}, "spread_across_methods_in_powers_of_ten": 2.8, "in_ωB97M-V": {"set_by": "the products' parting", "ΔH_kJ_per_mol": 415, "log10_of_the_prefactor_of_exp(−ΔH/RT)_per_s": 19.9}}, "400 °C": {"log10_of_the_rate_per_s": {"ωB97M-V": -12.4, "PBE0-D3(BJ)": -11.2, "r²SCAN-D4": -10.1, "ωB97M(2)": -12.5, "CCSD(T)": -11.9}, "spread_across_methods_in_powers_of_ten": 2.4, "in_ωB97M-V": {"set_by": "the products' parting", "ΔH_kJ_per_mol": 414, "log10_of_the_prefactor_of_exp(−ΔH/RT)_per_s": 19.7}}}, "species": [{"species": "B(SMe)3", "name": "tris(methanethiolato)borane", "formula": "C3H9BS3", "spin": "singlet", "starts_relaxed": {"by the learned potential": 32, "by DFT, until clearly higher": 1}, "in_PBE0-D3(BJ)": {"bonds_to_the_centre": [{"ligand": "SMe", "count": 3, "distances_Å": {"B–S": 1.798}, "bond_order": 1.25, "relaxed_force_constant_N_per_m": 318, "ligand's_intrinsic_charge_e": 0.07}], "angles_degrees": {"S–B–S": [120]}, "centre's_charge_e": {"intrinsic": -0.22, "Bader": 1.71}, "dipole_moment_D": 0.0, "highest_filled_level_eV": -6.8, "orbital_gap_eV": 6.47, "zero_point_energy_kJ_per_mol": 321.6, "entropy_at_298_K_J_per_mol_K": 417, "strongest_harmonic_infrared_bands_[cm⁻¹,km/mol]": [[941, 212], [1017, 76], [1469, 84], [3068, 41], [3165, 16]], "atoms_Å": "B 0.000 0.000 0.000; C -0.874 2.167 1.603; S 0.619 1.421 0.910; H -1.552 2.480 0.810; H -1.380 1.470 2.268; H -0.553 3.039 2.169; C -1.886 -1.834 -1.054; S -1.763 -0.347 -0.034; H -1.508 -1.646 -2.057; H -1.337 -2.658 -0.601; H -2.942 -2.089 -1.107; C 2.759 -0.329 -0.555; S 1.144 -1.072 -0.879; H 3.494 -0.945 -1.069; H 2.974 -0.324 0.513; H 2.801 0.686 -0.945"}}, {"species": "B(SMe)2", "name": "bis(methanethiolato)boron", "formula": "C2H6BS2", "spin": "doublet", "⟨S²⟩_in_ωB97M-V": 0.754, "starts_relaxed": {"by the learned potential": 32, "by DFT, until clearly higher": 3}, "in_PBE0-D3(BJ)": {"bonds_to_the_centre": [{"ligand": "SMe", "count": 2, "distances_Å": {"B–S": 1.744}, "bond_order": 1.44, "relaxed_force_constant_N_per_m": 352, "ligand's_intrinsic_charge_e": 0.13}], "angles_degrees": {"S–B–S": [133]}, "centre's_charge_e": {"intrinsic": -0.25, "Bader": 1.27}, "centre's_intrinsic_spin_population": 0.93, "dipole_moment_D": 1.39, "highest_filled_level_eV": -5.7, "orbital_gap_eV": 3.85, "zero_point_energy_kJ_per_mol": 212.5, "entropy_at_298_K_J_per_mol_K": 368, "strongest_harmonic_infrared_bands_[cm⁻¹,km/mol]": [[970, 12], [1066, 144], [1466, 37], [3072, 37], [3170, 8]], "atoms_Å": "B 0.000 0.000 0.000; C 2.113 0.313 -1.861; S 0.307 0.472 -1.650; H 2.343 0.601 -2.886; H 2.629 0.976 -1.169; H 2.419 -0.717 -1.692; C -0.124 -0.820 2.685; S 1.031 -0.533 1.311; H -0.641 0.102 2.938; H -0.840 -1.592 2.418; H 0.474 -1.151 3.533"}}, {"species": "SMe", "name": "methanethiyl radical", "formula": "CH3S", "smiles": "C[S]", "spin": "doublet", "⟨S²⟩_in_ωB97M-V": 0.753}], "run_times": ["search over shapes, conformers and spins, with the learned potential OrbMol-v2, 3 runs (5 to 16 atoms): 11 to 66 s each on 4 vCPUs (AMD EPYC, Intel Xeon).", "PBE0-D3(BJ) relaxations and vibrations, in the DFT code (16 atoms): 95 s on 8 vCPUs (AMD EPYC).", "single points in four functionals, with PBE0's charges and bond orders, in the DFT code (16 atoms): 85 s on 8 vCPUs (AMD EPYC).", "PBE0-D3(BJ) relaxations and vibrations, in the DFT code, 2 runs (5 to 11 atoms): 32 to 151 s each on 4 vCPUs (AMD EPYC).", "single points in four functionals, with PBE0's charges and bond orders, in the DFT code, 2 runs (5 to 11 atoms): 24 to 79 s each on 4 vCPUs (AMD EPYC).", "CCSD(T) in a triple-zeta basis, and MP2 in a quadruple-zeta one, in the DFT code, 2 runs (11 to 16 atoms): 131 to 170 s each on 16 vCPUs (AMD EPYC, Intel Xeon).", "CCSD(T) in a triple-zeta basis, and MP2 in a quadruple-zeta one, in the DFT code (5 atoms): 15 s on 4 vCPUs (AMD EPYC).", "PBE0-D3(BJ) single points of the two unrelaxed fragments, in the DFT code (11 atoms): 14 s on 4 vCPUs (AMD EPYC)."]}